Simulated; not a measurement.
{"formula": "CoCO3", "space_group": "R-3c", "property": "relaxed structure and ground state", "method": {"name": "B3LYP", "program": "dft", "in_general": "The crystal is relaxed with density functional theory in a plane-wave PAW code, using B3LYP, a hybrid functional that was fitted to molecules, with a fifth of exact exchange, with spin. DFT starts from a learned potential's guess (PET-MAD or PET-OMat) where that lies near the starting structure, and from the starting structure too where the guess goes far. A few collinear magnetic orders are tried wherever a moment survives, and the relaxation keeps the starting symmetry unless such an order lowers it. All this is at 0 K, for perfectly ordered crystals, without zero-point energy, spin–orbit coupling, a Hubbard U or long-range dispersion forces. Here r²SCAN relaxes each crystal first and searches its magnetic orders. B3LYP then relaxes it again on a coarser k-mesh, and its energy is corrected to the usual mesh by the change that r²SCAN shows between the two. In HSE06, where we tested it, that leaves an error of about 2 meV per atom in an insulator, and up to 20 in a metal. Where both functionals give a crystal no moments and a gap of over 0.15 eV, and r²SCAN shows that the coarser mesh displaces its structure, that is corrected in the same way.", "caveats": ["The hcp Co that was compared keeps the crystal's symmetry. In our tests in HSE06, a state of its d orbitals with lower symmetry lay up to 0.11 eV per atom below that, though still above fcc Co."]}, "notes": ["The hcp Co that was compared keeps the crystal's symmetry. In our tests in HSE06, a state of its d orbitals with lower symmetry lay up to 0.11 eV per atom below that, though still above fcc Co."], "structure": {"cell": {"a": 4.695, "c": 15.166}, "sites": [["Co", "6b", 0, 0, 0], ["C", "6a", 0, 0, 0.25], ["O", "18e", 0.2734, 0, 0.25]], "relaxed_in": "B3LYP", "starting_structure": "a measured one from the Crystallography Open Database", "before_relaxation": {"space_group": "R-3c", "cell": {"a": 4.662, "c": 14.963}, "sites": [["Co", "6b", 0, 0, 0], ["C", "6a", 0, 0, 0.25], ["O", "18e", 0.2766, 0, 0.25]]}}, "values": {"volume_Å3_per_atom": 9.65, "density_g_per_cm3": 4.09, "formation_energy_eV_per_atom": -1.527, "band_gap_eV": 4.32, "least_direct_gap_eV": 4.54, "magnetic_order": "antiferromagnetic", "net_spin_moment_μB_per_formula_unit": 0.0, "largest_atomic_spin_moment_μB": 2.64}, "measured": ["Measured at an unlisted temperature: a = 4.662 Å and c = 14.963 Å (Pertlik, Acta Crystallographica C, 1986; COD 9007713). The relaxed volume is 2.8% larger. In the measured cell, the relaxed fractional coordinates put every atom within 0.02 Å of its measured place."], "notes_on_the_results": {"notes": ["Relaxed CoCO₃: space group R-3c, 10 atoms in the primitive cell, 9.65 Å³ per atom, 4.09 g/cm³", "Neighbours: Co has 6 O at 2.14 Å [CoO₆ octahedron]. C has 3 O at 1.28 Å. O has 1 C at 1.28 Å and 2 Co at 2.14 Å. The shortest Co–Co distance is 3.71 Å.", "Formation energy: −1.527 eV per atom, from ferromagnetic fcc Co (space group Fm-3m; B3LYP puts this form 191 meV per atom lower than hcp Co), graphite (space group P6_3/mmc) and O₂ molecules.", "Magnetism: antiferromagnetic, with no net moment. Spins are opposed in all of the Co–Co pairs at 3.71 Å and in none at 4.70 Å. The spins form alternating (001) layers, 2.5 Å apart. The moments within atomic spheres, whose radii are about 0.4 of each atom's shortest bond and so grow with it, are Co ±2.64 μB. r²SCAN searched the magnetic orders from seven collinear starts, and its best with opposed spins was then relaxed in B3LYP, as were parallel spins. In B3LYP it lies 7.5 meV per Co below them. In r²SCAN itself, the best order with opposed spins lies 10.4 meV per Co below parallel spins.", "r²SCAN had relaxed the crystal to 9.25 Å³ per atom.", "Band gap (B3LYP): 4.32 eV, indirect, from the zone-boundary point k = (0, 0.5, 1) to the zone-boundary point k = (0, 0, 1.5). The least direct gap is 4.54 eV, at the zone-boundary point k = (0, 0.5, 1). On this structure r²SCAN's gap is 1.64 eV, and its least direct gap is 1.79 eV. Here k is in the reciprocal axes of the conventional cell."]}, "run_times": {"this_calculation": ["r²SCAN single point, 15 runs: from 4 s (10 atoms, 98 k-points, spin-polarised, light settings) to 15 s (10 atoms, 448 k-points, spin-polarised) on 4 vCPUs (AMD EPYC), summing to 2.2 min.", "r²SCAN single point (10 atoms, 448 k-points, spin-polarised): 4 s on 16 vCPUs (AMD EPYC).", "r²SCAN relaxation (10 atoms, 108 k-points, spin-polarised, 6 steps): 8 s on 4 vCPUs (AMD EPYC).", "B3LYP single point, 2 runs (10 atoms, 4×4×4 k-mesh, spin-polarised): 9 to 12 s each on 16 vCPUs (AMD EPYC).", "PBEsol+U single point, 4 runs (10 atoms, 25 k-points, spin-polarised): 4 s each on 4 vCPUs (AMD EPYC), summing to 16 s.", "PBEsol+U search for the lowest filling of the orbitals, 2 runs (10 atoms, 25 k-points, spin-polarised, light settings): 5 to 7 s each on 4 vCPUs (AMD EPYC).", "B3LYP single point, 2 runs (10 atoms, 4×4×4 k-mesh, spin-polarised): 23 to 33 s each on 16 vCPUs.", "B3LYP relaxation, 2 runs (10 atoms, 4×4×4 k-mesh, spin-polarised, 6 steps): 34 to 48 s each on 16 vCPUs.", "r²SCAN single point with band energies, 3 runs (10 atoms, 448 k-points, spin-polarised): from 6 s (bands at 139 k-points) to 10 s (bands at 51 k-points) on 16 vCPUs (AMD EPYC), summing to 24 s.", "B3LYP single point with band energies (10 atoms, 108 k-points, bands at 1 k-point, spin-polarised): 17 s on 16 vCPUs (AMD EPYC).", "Together these used 66 vCPU-minutes."]}}